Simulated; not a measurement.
{"formula": "Ba2U2O7", "space_group": "Imma", "property": "effective masses", "method": {"name": "r²SCAN+U without spin–orbit coupling or phonons, as the bare bands' conductivity masses, averaged over each edge's carriers at 300 K", "program": "The DFT code and BoltzTraP2 26.3.1"}, "notes": ["A carrier's mass is the harmonic mean over directions.", "The distance to the next band is the least at one k-point, among the states within 0.1 eV of the edge.", "A density-of-states mass is that of one band with both spins which would hold as many carriers.", "The moments are held in their order, which a real crystal may have lost at 300 K. Another order, even of nearly the same energy, can halve or double a heavy mass.", "Values are capped at 50 mₑ. A heavier mass is only rough, and the interpolation's noise can make it far too light.", "These masses can depend strongly on the U, and with the same U two codes differed by a quarter in one of our tests. Real carriers in such a crystal may hop as small polarons, which are left out.", "In reality an actinide's 5f bands are much changed by spin–orbit coupling and by correlation, which are left out, so the figures for any edge that is made of them are only a rough guide.", "Coordinates of k are in the reciprocal axes of the conventional cell.", "The remaining notes are on the crystal's structure and ground state.", "The ground state's moments on uranium are the spins alone, without the orbital moments that spin–orbit coupling brings. The real moments on uranium, and their order, may be quite different, or they may vanish.", "In our tests on UO₂, CeO₂ and CeF₃, the gap in r²SCAN+U was about 1 to 3 eV too narrow (against the measured gaps in Chen and Kaltsoyannis, J. Phys. Chem. C 126, 11426, 2022; Lukens et al., Chemical Science, 2023; and Itoh et al., Journal of Luminescence, 2009).", "With spin–orbit coupling a gap in r²SCAN+U is usually too narrow, so it needn't be nearer the real one than the gap without.", "r²SCAN+U can choose the wrong magnetic order, or give one to a crystal that really has none."], "caution": "Some of these results are doubtful; see the notes after them.", "structure": {"cell": {"a": 8.188, "b": 11.339, "c": 8.224}, "sites": [["Ba", "4a", 0, 0, 0], ["Ba", "4c", 0.25, 0.25, 0.25], ["U", "4b", 0, 0, 0.5], ["U", "4d", 0.25, 0.25, 0.75], ["O", "4e", 0, 0.25, 0.8391], ["O", "8h", 0, 0.0933, 0.2844], ["O", "16j", 0.2046, 0.119, 0.567]], "relaxed_in": "r²SCAN+U (U = 1 eV on uranium)", "starting_structure": "a calculated one from the Materials Project"}, "values": {"electron_mass_mₑ": 2.7, "electron_masses_by_direction_mₑ": {"along a": 1.1, "along b": 9.0, "along c": 16}, "electron_density_of_states_mass_mₑ": 3.2, "effective_density_of_conduction_states_at_300_K_per_cm3": 1.4e+20, "conduction_bottom_at": "Γ", "distance_to_the_next_conduction_band_of_its_spin_eV": 0.13, "distance_to_the_conduction_bottom_of_the_other_spin_eV": 0.16, "hole_mass_mₑ": "over 50", "hole_masses_by_direction_mₑ": {"along b": "over 50", "along c": "over 50", "along a": "over 50"}, "hole_density_of_states_mass_mₑ": 19, "effective_density_of_valence_states_at_300_K_per_cm3": 2.1e+21, "valence_top_at": "zone-boundary point k = (0, 1, 0)", "distance_to_the_next_valence_band_of_its_spin_eV": 0.0, "distance_to_the_valence_top_of_the_other_spin_eV": 0.11}, "ground_state": {"method": "r²SCAN+U", "program": "dft", "energy_above_hull_meV_per_atom": 0, "magnetic_order": "ferrimagnetic", "kind_of_order_is_decided_in_this_method": false}, "notes_on_the_results": {"notes": ["Holes, whose edge lies at the zone-boundary point k = (0, 1, 0): 80 mₑ along b, 260 along c and 400 along a, with a harmonic mean of 160. Their density-of-states mass, that of one band with both spins which would hold as many carriers as all their valleys do, is 18.8 mₑ. At the edge's own wavevector, the next band of its spin lies 0.04 eV lower. Among the states within 0.1 eV of the edge, that vertical distance falls to zero. The other spin's edge lies about 0.11 eV lower.", "The remaining notes are on the crystal's structure and ground state.", "The magnetic order is undecided, since the lowest states are too close to rank with confidence. Its opposed U moments are equal, as in an antiferromagnet, and it counts as ferrimagnetic only because no symmetry relates their sites."], "on_the_method": {"known_error": "We have no test on magnets or on bands as narrow as its holes', whose masses depend strongly on the functional and the U, and whose real carriers often hop as small polarons."}}, "run_times": {"this_property": ["r²SCAN+U single point with band energies, 5 runs (22 atoms, 5×5×5 k-mesh, spin-polarised): from 68 s (bands at 27 k-points) to 14 min (bands at 320 k-points) on 16 vCPUs (AMD EPYC), summing to 26 min.", "BoltzTraP2, band interpolation and Boltzmann transport (22 atoms, 16 bands, 383 irreducible k-points): 9 s on 4 vCPUs (AMD EPYC).", "Together these used 7.0 vCPU-hours."]}}